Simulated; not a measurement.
{"formula": "Sr3NiIn3Ge2", "space_group": "P-62m", "property": "optical response and colour of a metal", "method": {"name": "r²SCAN", "program": "dft", "known_error": "In our tests on 21 metals, its reflectance near 633 nm missed the measured one by 4 percentage points in the median, but by 19 to 28 in copper, TiN and AuAl₂, and in an earlier test by 38 in VN."}, "notes": ["The spectrum is that of independent particles, without local fields or spin–orbit coupling. The free electrons' damping isn't calculated, but taken as 0.1 eV. The transitions between bands are smeared by 0.1 eV, and their lifetimes, which would smooth peaks and dips, are left out.", "A reflectance is a flat surface's at normal incidence, and the colour is that of its mirror reflection in daylight. They and ε are means over polarisations. The film is free-standing and has that mean ε, and the sunlight is AM1.5G. The sphere is far smaller than the wavelength, and a value for a range is a mean over photon energy. The dip is the lowest clear local minimum from 390 to 750 nm, and its place is only rough.", "The lowest plasmon is taken as the first energy at which ε₁ rises through zero with an ε₂ under 2, or under 5 if that zero is sharp. The strongest peak of energy loss can lie far higher. Over 8 eV ε₁ often grazes zero, so the plasmon can be many eV wide, and another zero could have counted. Its energy hasn't been tested against measurement."], "structure": {"cell": {"a": 7.535, "c": 4.577}, "sites": [["Sr", "3f", 0.4128, 0, 0], ["Ni", "1a", 0, 0, 0], ["In", "3g", 0.7652, 0, 0.5], ["Ge", "2d", "1/3", "2/3", 0.5]], "relaxed_in": "r²SCAN", "starting_structure": "a guess, made by putting other elements into a known structure and scaling its cell"}, "values": {"unscreened_plasma_energy_of_free_electrons_eV": 2.83, "least_unscreened_plasma_energy_over_polarisations_eV": 2.48, "polarisation_of_plasmon_and_onset": "across c", "lowest_plasmon_eV": 11.91, "interband_onset_eV": null, "reflectance_percent": {"450 nm": 49, "550 nm": 55, "633 nm": 59, "650 nm": 59}, "permittivity_at_633_nm": {"ε1": -1.4, "ε2": 25}, "dip_in_reflectance": {"wavelength_nm": 410, "reflectance_percent": 47}, "interband_ε2": {"0.5 eV": 27, "0.75 eV": 19, "1 eV": 25, "1.25 eV": 29, "1.5 eV": 27, "2 eV": 24, "3 eV": 13, "5 eV": 4.9}, "plasmonic_quality_−ε1/ε2_at_633_nm": 0.05, "colour_CIELAB": {"L*": 79, "a*": 1, "b*": 6, "C*": 6}, "sunlight_absorbed_by_an_opaque_piece_percent": 46, "daylight_through_a_10_nm_film_percent": 22, "width_of_hyperbolic_range_eV": 0.0, "absorption_of_a_small_sphere_in_water_um2_per_um3": {"400 to 700 nm": 16, "700 to 1350 nm": 4.4}, "mean_interband_ε2_from_800_to_2500_nm": 25}, "ground_state": {"method": "r²SCAN", "program": "dft", "energy_above_hull_meV_per_atom": 103, "magnetic_order": "none"}, "notes_on_the_results": {"notes": ["The free electrons' plasma energy is 2.83 eV (3.0 across c and 2.5 along c). The plasmon is given for light polarised across c, where the crystal conducts best. That polarisation's ε₁ first rises through zero at 0.49 eV, but with an ε₂ of 21 that is too damped to count as a plasmon. The lowest zero that is sharp, or has little loss, is the plasmon at 11.91 eV.", "Up to 8 eV, the mean ε₂ of the transitions between bands has local peaks of 28 at 0.5 eV and 29 at 1.3 eV. For light polarised across c, the ε₂ of the transitions between bands is already over 1 at 0.3 eV, the lowest energy that is looked at, so no onset is given. A clear window, in which it stays under 1 just above the plasmon, is looked for only where the plasmon lies under 5 eV.", "At 633 nm, by axis, ε is 0.14 + 29i across c and −4.4 + 17i along c. Depending on the polarisation, it reflects 60% across c and 57% along c, a contrast of 3 points.", "The absorption of a small sphere of it in water has no strong, clear peak between 0.5 and 5 eV, but rises to 113 μm² per μm³ by 5 eV. The sphere's plasmon needs ε₁ near −3.5 and a small ε₂.", "From 2.58 eV to 4.38 eV, ε₁ is negative for one polarisation and positive for another, and that is the widest of several such stretches. But to count as hyperbolic it has to be larger in size than ε₂ in both, and no such range is 0.05 eV wide. Within that stretch it comes nearest at 3.21 eV, where ε is −7.9 + 17i across c and 3.7 + 8.2i along c."]}, "run_times": {"this_property": ["r²SCAN single point with independent-particle optics (9 atoms, 360 k-points, 141 bands, k·p interpolation between the k-points): 1.9 min on 4 vCPUs (AMD EPYC)."]}}